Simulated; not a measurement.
{"series": "Ions by the loss of H from CHFₙI, in the gas", "what_changes": "the number of F ligands, n", "about": "These values are gathered from the members' own records, and the series may have further members that aren't given here. A pair of members is compared in the methods that have both. The methods disagree on it if two put it in opposite orders, each by more than any stated margin, and it's otherwise too close to tell if one is within that margin. Signs are counted likewise. A percentage is null where the mean size is within the margin. Agreement between methods doesn't show that they're right.", "quantities": [{"quantity": "the threshold at 0 K of dissociative attachment, with the electron on what is lost, in eV", "methods_and_checks": ["A threshold is the least energy that an electron has to bring for the parts at rest, with no barrier or resonance calculated, and a negative one means that the step gives out energy. Single points in PySCF, in a triple-zeta basis with diffuse functions (quadruple zeta for CCSD(T)), on ωB97X-D3(BJ) structures, with a shared spin–orbit shift and, unless the value is vertical, zero-point energy. A member may never have been made. Each ion has the lowest form that any start reached. Other isomers weren't searched for, and may lie lower. Thresholds of attachment aren't checked against measurements."], "members": [{"member": "e⁻ + CHI → CI + H⁻", "note": "The methods disagree on the spin of CHI: the triplet is lower in PBE0-D3(BJ) and r²SCAN-D4, by up to 0.25 eV. The relaxed CHI is taken as the singlet in every method. In the reference determinant of CCSD(T), CHI is a mixture of spins (⟨S²⟩ is 0.48, against 0.00 for a pure singlet), which makes CCSD(T) less sure.", "ωB97M-V": 2.75, "PBE0-D3(BJ)": 2.76, "r²SCAN-D4": 2.61, "B2GP-PLYP-D3(BJ)": 2.87, "CCSD(T)": 2.69}, {"member": "e⁻ + CHFI → CFI + H⁻", "ωB97M-V": 2.56, "PBE0-D3(BJ)": 2.89, "r²SCAN-D4": 2.77, "B2GP-PLYP-D3(BJ)": 2.88, "CCSD(T)": 2.58}, {"member": "e⁻ + CHF2I → CF2I + H⁻", "ωB97M-V": 3.41, "PBE0-D3(BJ)": 3.41, "r²SCAN-D4": 3.25, "B2GP-PLYP-D3(BJ)": 3.57, "CCSD(T)": 3.46}], "agreement": {"margin": 0.05, "all methods": {"on_each_member's_sign": {"agree": 3, "disagree": 0}, "on_each_pair's_order": {"agree": 2, "disagree": 1}}, "PBE0-D3(BJ) against ωB97M-V": {"on_each_member's_sign": {"agree": 3, "disagree": 0}, "on_each_pair's_order": {"agree": 2, "disagree": 1}, "mean_difference": 0.113, "mean_absolute_difference_as_percent_of_the_mean_size": 3.9, "mean_absolute_difference_in_changes_between_members_as_percent_of_their_mean_size": 38.8}, "r²SCAN-D4 against ωB97M-V": {"on_each_member's_sign": {"agree": 3, "disagree": 0}, "on_each_pair's_order": {"agree": 2, "disagree": 1}, "mean_difference": -0.03, "mean_absolute_difference_as_percent_of_the_mean_size": 5.8, "mean_absolute_difference_in_changes_between_members_as_percent_of_their_mean_size": 43.5}, "B2GP-PLYP-D3(BJ) against ωB97M-V": {"on_each_member's_sign": {"agree": 3, "disagree": 0}, "on_each_pair's_order": {"agree": 2, "disagree": 0, "too_close_to_tell": 1}, "mean_difference": 0.2, "mean_absolute_difference_as_percent_of_the_mean_size": 6.9, "mean_absolute_difference_in_changes_between_members_as_percent_of_their_mean_size": 23.5}, "CCSD(T) against ωB97M-V": {"on_each_member's_sign": {"agree": 3, "disagree": 0}, "on_each_pair's_order": {"agree": 3, "disagree": 0}, "mean_difference": 0.00333, "mean_absolute_difference_as_percent_of_the_mean_size": 1.5, "mean_absolute_difference_in_changes_between_members_as_percent_of_their_mean_size": 12.9}}}, {"quantity": "the threshold at 0 K of dissociative ionisation, in eV", "methods_and_checks": ["A threshold is the least energy that an electron has to bring for the parts at rest, with no barrier or resonance calculated, and a negative one means that the step gives out energy. Single points in PySCF, in a triple-zeta basis with diffuse functions (quadruple zeta for CCSD(T)), on ωB97X-D3(BJ) structures, with a shared spin–orbit shift and, unless the value is vertical, zero-point energy. A member may never have been made. Each ion has the lowest form that any start reached. Other isomers weren't searched for, and may lie lower. The check that follows covers only the members that are marked as within it. On 16 measured thresholds of dissociative ionisation (of halomethanes, three hydrides and three carbonyls), ωB97M-V is off by a mean of 0.25 eV (2.1%), which passes the limit of 3% that was set beforehand, as do its trends."], "members": [{"member": "e⁻ + CHI → CI⁺ + H + 2 e⁻", "note": "It's within the check. The methods disagree on the spin of CHI: the triplet is lower in PBE0-D3(BJ) and r²SCAN-D4, by up to 0.25 eV. The relaxed CHI is taken as the singlet in every method. In the reference determinant of CCSD(T), CHI is a mixture of spins (⟨S²⟩ is 0.48, against 0.00 for a pure singlet), which makes CCSD(T) less sure.", "ωB97M-V": 12.07, "PBE0-D3(BJ)": 12.07, "r²SCAN-D4": 12.01, "B2GP-PLYP-D3(BJ)": 11.84, "CCSD(T)": 11.79}, {"member": "e⁻ + CHFI → CFI⁺ + H + 2 e⁻", "ωB97M-V": 12.65, "PBE0-D3(BJ)": 12.62, "r²SCAN-D4": 12.56, "B2GP-PLYP-D3(BJ)": 12.57, "CCSD(T)": 12.61}, {"member": "e⁻ + CHF2I → CF2I⁺ + H + 2 e⁻", "note": "It's within the check.", "ωB97M-V": 12.19, "PBE0-D3(BJ)": 12.14, "r²SCAN-D4": 12.1, "B2GP-PLYP-D3(BJ)": 12.16, "CCSD(T)": 12.26}], "agreement": {"margin": 0.05, "all methods": {"on_each_member's_sign": {"agree": 3, "disagree": 0}, "on_each_pair's_order": {"agree": 3, "disagree": 0}}, "PBE0-D3(BJ) against ωB97M-V": {"on_each_member's_sign": {"agree": 3, "disagree": 0}, "on_each_pair's_order": {"agree": 3, "disagree": 0}, "mean_difference": -0.0267, "mean_absolute_difference_as_percent_of_the_mean_size": 0.2, "mean_absolute_difference_in_changes_between_members_as_percent_of_their_mean_size": 8.6}, "r²SCAN-D4 against ωB97M-V": {"on_each_member's_sign": {"agree": 3, "disagree": 0}, "on_each_pair's_order": {"agree": 3, "disagree": 0}, "mean_difference": -0.08, "mean_absolute_difference_as_percent_of_the_mean_size": 0.7, "mean_absolute_difference_in_changes_between_members_as_percent_of_their_mean_size": 5.2}, "B2GP-PLYP-D3(BJ) against ωB97M-V": {"on_each_member's_sign": {"agree": 3, "disagree": 0}, "on_each_pair's_order": {"agree": 3, "disagree": 0}, "mean_difference": -0.113, "mean_absolute_difference_as_percent_of_the_mean_size": 0.9, "mean_absolute_difference_in_changes_between_members_as_percent_of_their_mean_size": 34.5}, "CCSD(T) against ωB97M-V": {"on_each_member's_sign": {"agree": 3, "disagree": 0}, "on_each_pair's_order": {"agree": 3, "disagree": 0}, "mean_difference": -0.0833, "mean_absolute_difference_as_percent_of_the_mean_size": 1.1, "mean_absolute_difference_in_changes_between_members_as_percent_of_their_mean_size": 60.3}}}, {"quantity": "the threshold at 0 K of dissociative attachment, with the electron on what remains, in eV", "methods_and_checks": ["A threshold is the least energy that an electron has to bring for the parts at rest, with no barrier or resonance calculated, and a negative one means that the step gives out energy. Single points in PySCF, in a triple-zeta basis with diffuse functions (quadruple zeta for CCSD(T)), on ωB97X-D3(BJ) structures, with a shared spin–orbit shift and, unless the value is vertical, zero-point energy. A member may never have been made. Each ion has the lowest form that any start reached. Other isomers weren't searched for, and may lie lower. Thresholds of attachment aren't checked against measurements."], "members": [{"member": "e⁻ + CHI → CI⁻ + H", "note": "The methods disagree on the spin of CHI: the triplet is lower in PBE0-D3(BJ) and r²SCAN-D4, by up to 0.25 eV. The relaxed CHI is taken as the singlet in every method. In the reference determinant of CCSD(T), CHI is a mixture of spins (⟨S²⟩ is 0.48, against 0.00 for a pure singlet), which makes CCSD(T) less sure.", "ωB97M-V": 1.76, "PBE0-D3(BJ)": 1.54, "r²SCAN-D4": 1.42, "B2GP-PLYP-D3(BJ)": 1.66, "CCSD(T)": 1.72}, {"member": "e⁻ + CHFI → CFI⁻ + H", "ωB97M-V": 1.74, "PBE0-D3(BJ)": 1.78, "r²SCAN-D4": 1.7, "B2GP-PLYP-D3(BJ)": 1.76, "CCSD(T)": 1.76}, {"member": "e⁻ + CHF2I → CF2I⁻ + H", "ωB97M-V": 1.62, "PBE0-D3(BJ)": 1.74, "r²SCAN-D4": 1.63, "B2GP-PLYP-D3(BJ)": 1.71, "CCSD(T)": 1.69}], "agreement": {"margin": 0.05, "all methods": {"on_each_member's_sign": {"agree": 3, "disagree": 0}, "on_each_pair's_order": {"agree": 0, "disagree": 1, "too_close_to_tell": 2}}, "PBE0-D3(BJ) against ωB97M-V": {"on_each_member's_sign": {"agree": 3, "disagree": 0}, "on_each_pair's_order": {"agree": 0, "disagree": 1, "too_close_to_tell": 2}, "mean_difference": -0.02, "mean_absolute_difference_as_percent_of_the_mean_size": 7.4, "mean_absolute_difference_in_changes_between_members_as_percent_of_their_mean_size": 242.9}, "r²SCAN-D4 against ωB97M-V": {"on_each_member's_sign": {"agree": 3, "disagree": 0}, "on_each_pair's_order": {"agree": 1, "disagree": 1, "too_close_to_tell": 1}, "mean_difference": -0.123, "mean_absolute_difference_as_percent_of_the_mean_size": 7.6, "mean_absolute_difference_in_changes_between_members_as_percent_of_their_mean_size": 250.0}, "B2GP-PLYP-D3(BJ) against ωB97M-V": {"on_each_member's_sign": {"agree": 3, "disagree": 0}, "on_each_pair's_order": {"agree": 0, "disagree": 0, "too_close_to_tell": 3}, "mean_difference": 0.00333, "mean_absolute_difference_as_percent_of_the_mean_size": 4.1, "mean_absolute_difference_in_changes_between_members_as_percent_of_their_mean_size": 135.7}, "CCSD(T) against ωB97M-V": {"on_each_member's_sign": {"agree": 3, "disagree": 0}, "on_each_pair's_order": {"agree": 1, "disagree": 0, "too_close_to_tell": 2}, "mean_difference": 0.0167, "mean_absolute_difference_as_percent_of_the_mean_size": 2.5, "mean_absolute_difference_in_changes_between_members_as_percent_of_their_mean_size": 78.6}}}]}